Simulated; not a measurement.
{"formula": "BaAgIrF6", "space_group": "P312", "property": "effective masses", "method": {"name": "r²SCAN without spin–orbit coupling or phonons, as the bare bands' conductivity masses, averaged over each edge's carriers at 300 K", "program": "The DFT code and BoltzTraP2 26.3.1"}, "notes": ["A carrier's mass is the harmonic mean over directions.", "The distance to the next band is the least at one k-point, among the states within 0.1 eV of the edge.", "A density-of-states mass gives the effective density of states at 300 K, and can lie under the conductivity mass where a band isn't parabolic.", "Spin–orbit coupling on its heavy atoms can change the masses markedly.", "Coordinates of k are in the reciprocal axes of the conventional cell.", "The remaining notes are on the crystal's structure and ground state.", "r²SCAN puts Cu's and Ag's filled d levels too high, so such a compound's gap is typically 1 to 2 eV too narrow, and can close.", "With spin–orbit coupling a gap in r²SCAN is usually too narrow, so it needn't be nearer the real one than the gap without."], "caution": "Some of these results are doubtful; see the notes after them.", "structure": {"cell": {"a": 5.931, "c": 5.243}, "sites": [["Ag", "1a", 0, 0, 0], ["Ba", "1d", "1/3", "2/3", 0.5], ["Ir", "1e", "2/3", "1/3", 0], ["F", "6l", 0.3855, 0.0511, 0.785]], "relaxed_in": "r²SCAN", "starting_structure": "a calculated one from the Alexandria database"}, "values": {"electron_mass_mₑ": 0.62, "electron_masses_by_direction_mₑ": {"in the ab plane": 0.6, "along c": 0.66}, "electron_density_of_states_mass_mₑ": 0.61, "effective_density_of_conduction_states_at_300_K_per_cm3": 1.2e+19, "conduction_bottom_at": "Γ", "distance_to_the_next_conduction_band_eV": 0.7, "hole_mass_mₑ": 32, "hole_masses_by_direction_mₑ": {"in the ab plane": 35, "along c": 27}, "hole_density_of_states_mass_mₑ": 27, "effective_density_of_valence_states_at_300_K_per_cm3": 3.6e+21, "valence_top_at": "near k = (0.32, 0.32, 0.5)", "distance_to_the_next_valence_band_eV": 0.0}, "ground_state": {"method": "r²SCAN", "program": "dft", "energy_above_hull_meV_per_atom": 99, "magnetic_order": "none"}, "notes_on_the_results": {"notes": ["HSE06 puts the valence top at L, so the holes' masses may differ from these."], "on_the_method": {"known_error": "We have no test on bands as narrow as its holes', whose masses depend strongly on the functional, and whose real carriers often hop as small polarons."}}, "run_times": {"this_property": ["r²SCAN single point with band energies, 4 runs (9 atoms, 80 k-points): from 8 s (bands at 1 k-point) to 16 s (bands at 66 k-points) on 4 vCPUs (AMD EPYC), summing to 52 s.", "r²SCAN single point with band energies, 2 runs (9 atoms, 80 k-points, bands at 320 k-points): 10 to 17 s each on 16 vCPUs (AMD EPYC).", "BoltzTraP2, band interpolation and Boltzmann transport (9 atoms, 4 bands, 115 irreducible k-points): 6 s on 4 vCPUs (AMD EPYC).", "Together these used 11 vCPU-minutes."]}}